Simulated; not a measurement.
{"formula": "BaPt2Si4", "space_group": "I4/mmm", "property": "relaxed structure and formation energy", "method": {"name": "r²SCAN", "program": "our DFT code", "known_error": "On alloys and other crystals with few anions or none in our tests, it missed measured formation enthalpies by 0.05 eV per atom and volumes by 1.5% on average. Its competing phases and elements may have used any of our builds. Put on one zero, their energies agreed within 0.13 meV per atom in nine of ten, but about one magnetic run in fifty ended in another state."}, "notes": ["A learned potential took the relaxation's first steps, and DFT finished it. No distortion of lower symmetry was looked for, except any that an order of spins or orbitals brings, so the crystal may be unstable against one.", "The values with spin–orbit coupling rest on a further run, with no atom moved. All the others leave it out. In our tests on six compounds, our DFT code and VASP differed by 0.01 eV per atom on average in the coupling's effect on the formation energy.", "The hull is built from a list of measured and predicted phases of these elements, in the same method. Most of those were relaxed by a learned potential and then loosely by DFT, which in a few left the potential's cell as it was.", "In our tests the cohesive energies of 22 transition metals missed by 0.4 eV per atom on average, and a compound carries its elements' errors in proportion.", "The states at the Fermi level are averaged over about 0.1 eV.", "The formation energy is relative to bcc Ba, fcc Pt and diamond Si.", "Our list of phases has no other structure of this formula, so none was compared."], "structure": {"cell": {"a": 6.894, "c": 6.286}, "sites": [["Ba", "2a", 0, 0, 0], ["Pt", "4d", 0, 0.5, 0.25], ["Si", "8j", 0.2547, 0.5, 0]], "relaxed_in": "r²SCAN", "before_relaxation": {"source": "a calculated one from the Alexandria database", "space_group": "I4/mmm", "cell": {"a": 6.901, "c": 6.393}, "sites": [["Ba", "2a", 0, 0, 0], ["Pt", "4d", 0, 0.5, 0.25], ["Si", "8j", 0.2545, 0.5, 0]]}}, "values": {"formation_energy_eV_per_atom": -0.639, "energy_above_hull_meV_per_atom": 101, "cohesive_energy_eV_per_atom": 5.22, "band_gap_eV": 0.0, "states_at_fermi_level_per_eV_per_atom": 0.47, "unenhanced_sommerfeld_coefficient_mJ_per_K2_per_mol_of_atoms": 1.11, "density_g_per_cm3": 7.11, "volume_Å3_per_atom": 21.34, "magnetic_order": "none", "formation_energy_with_spin_orbit_eV_per_atom": -0.627, "band_gap_with_spin_orbit_eV": 0.0, "states_at_fermi_level_with_spin_orbit_per_eV_per_atom": 0.45, "dimensions_of_bonding": 3, "is_polar": false, "nearest_neighbours_Å": {"Pt–Si": 2.36, "Ba–Si": 3.57}, "neighbours": {"Ba": "16 Si (8 at 3.57 and 8 at 3.87 Å) and 8 Pt at 3.79 Å", "Pt": "4 Si at 2.36 Å, 2 Pt at 3.14 Å and 4 Ba at 3.79 Å", "Si": "2 Pt at 2.36 Å, 2 Si at 2.39 Å and 4 Ba (2 at 3.57 and 2 at 3.87 Å) [2 more Si at 3.38 to 3.51 Å]"}, "lowest_mixture_of_other_formulas": [{"formula": "BaPt2Si2", "space_group": "C2/c", "share_of_atoms": 0.714, "formation_energy_eV_per_atom": -1.036, "structure_is_by_analogy": true}, {"formula": "Si", "share_of_atoms": 0.286}], "energy_above_that_mixture_meV_per_atom": 101}, "notes_on_the_results": {"notes": ["No lower state came from starting with parallel or opposed spins."]}, "run_times": {"relaxation_and_ground_state": ["The learned potential PET-MAD, first guess at the structure, which DFT may not use (7 atoms): 13 s on 4 vCPUs (AMD EPYC).", "Our DFT code, r²SCAN single point, 9 runs: from 5 s (7 atoms, 6×6×6 k-mesh, light settings) to 14 s (14 atoms, 108 k-points, spin-polarised, light settings) on 4 vCPUs, summing to 85 s.", "Our DFT code, r²SCAN single point (14 atoms, 108 k-points, spin-polarised, light settings): 6 s on 16 vCPUs (AMD EPYC).", "Our DFT code, r²SCAN relaxation (7 atoms, 256 k-points, 8 steps): 14 s on 4 vCPUs (AMD EPYC).", "Our DFT code, r²SCAN single point with band energies (7 atoms, 7×7×7 k-mesh, bands at 149 k-points): 10 s on 4 vCPUs (AMD EPYC).", "Our DFT code, r²SCAN single point with density of states (7 atoms, 5×5×5 k-mesh, 10×10×10 k-mesh for the density of states): 12 s on 4 vCPUs (Intel Xeon).", "Our DFT code, r²SCAN+SOC single point with density of states (7 atoms, 5×5×5 k-mesh, 10×10×10 k-mesh for the density of states): 17 s on 16 vCPUs (Intel Xeon).", "Together these used 15 vCPU-minutes."]}}